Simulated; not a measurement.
{"material": "amorphous Si₄₆Al₃₁Mg₂₃ oxide", "nominal_atomic_percent": {"Al": 11.85, "Mg": 8.8, "O": 61.76, "Si": 17.59}, "how_its_cells_were_made": "The learned potential PET-MAD-S 1.6 cooled 6 melts of about 102 atoms (starting temperature 3800 to 4300 K) at 83 to 95 K/ps, with its pressure corrected to DFT's, to 45% of their starting temperature, and then to 300 K in a few ps. VASP, in r²SCAN+rVV10 without spin, then relaxed each glass's atoms and volume at 0 K. Springs kept the hot anions from pairing. So fast a quench leaves more disorder than a real glass has, and the composition may really crystallise or unmix.", "cell": "Number 4 of 6. One cell's values scatter about the glass's.", "atoms_in_the_cell": {"Al": 12, "Mg": 9, "O": 63, "Si": 18}, "structure": {"method": "A learned potential's quench, last relaxed in r²SCAN+rVV10 by our DFT code.", "cubic_cell_side_angstrom": 10.707, "positions_angstrom": {"Al": [[5.74, 9.61, 0.05], [9.56, 2.76, 1.59], [6.82, 6.36, 7.64], [7.11, 3.62, 0.82], [1.8, 1.99, 0.84], [9.24, 5.52, 2.38], [0.45, 8.12, 6.52], [9.76, 9.53, 3.98], [2.99, 9.88, 6.7], [3.09, 4.96, 8.76], [4.96, 9.19, 2.54], [2.04, 8.81, 3.97]], "Mg": [[9.02, 6.44, 10.53], [2.78, 9.69, 0.82], [0.97, 0.49, 8.9], [7.9, 1.13, 10.07], [10.51, 10.17, 0.85], [5.89, 1.23, 1.9], [3.25, 3.22, 3.23], [2.61, 2.46, 7.66], [6.28, 9.55, 7.91]], "O": [[6.0, 7.69, 8.49], [0.14, 2.81, 0.26], [6.36, 4.91, 1.83], [10.08, 3.8, 3.02], [9.62, 10.69, 9.73], [2.29, 1.39, 2.54], [2.16, 3.72, 1.66], [5.63, 2.68, 0.35], [0.76, 10.19, 3.79], [6.89, 9.22, 1.36], [8.19, 6.9, 1.62], [5.13, 2.5, 3.16], [3.25, 6.17, 5.43], [1.85, 8.85, 5.77], [4.39, 3.85, 5.14], [7.71, 3.06, 9.7], [8.4, 9.83, 7.56], [7.85, 4.13, 7.25], [7.57, 5.68, 9.15], [5.85, 10.44, 3.52], [6.53, 10.55, 9.55], [3.99, 4.72, 10.68], [8.73, 4.37, 1.07], [5.71, 5.89, 4.29], [6.59, 10.16, 6.05], [9.33, 9.3, 2.28], [4.73, 10.47, 1.2], [3.17, 2.1, 10.5], [7.89, 1.98, 1.36], [1.25, 4.59, 4.77], [4.13, 9.11, 7.78], [1.11, 7.5, 3.29], [4.0, 10.03, 5.29], [2.37, 6.49, 1.07], [7.77, 8.25, 3.88], [9.02, 8.09, 9.56], [9.84, 4.52, 9.1], [5.33, 7.47, 2.34], [0.76, 2.42, 8.5], [5.32, 1.52, 5.57], [1.44, 0.36, 0.14], [9.86, 8.22, 5.25], [1.03, 8.64, 0.89], [2.36, 0.56, 7.48], [7.11, 3.27, 4.87], [1.64, 4.63, 9.7], [8.06, 1.61, 6.76], [0.16, 9.2, 7.92], [3.44, 6.64, 8.63], [4.36, 8.57, 10.3], [0.8, 6.45, 6.65], [2.4, 4.41, 7.14], [4.18, 3.45, 8.63], [9.67, 3.43, 5.63], [3.23, 9.16, 2.8], [10.4, 1.22, 2.21], [5.46, 5.57, 6.89], [8.99, 0.05, 4.94], [0.81, 2.09, 4.5], [3.93, 5.14, 2.6], [7.84, 6.99, 6.36], [8.99, 5.93, 4.09], [10.54, 6.22, 1.35]], "Si": [[9.46, 9.36, 8.77], [1.05, 7.24, 1.68], [2.98, 5.04, 1.24], [5.4, 10.7, 5.04], [0.43, 3.61, 9.53], [8.13, 0.08, 6.26], [0.05, 3.55, 4.47], [8.18, 3.09, 6.08], [4.33, 3.13, 10.22], [4.39, 7.88, 8.82], [8.26, 4.26, 8.82], [0.9, 1.03, 3.28], [1.88, 5.46, 6.03], [4.72, 5.46, 5.5], [7.96, 8.36, 2.21], [5.42, 5.9, 2.67], [5.57, 2.82, 4.65], [8.52, 7.2, 4.94]]}}, "density": {"method": "The volume that VASP's r²SCAN+rVV10 gave after the learned potential's quench.", "known_error": "It was 4% from the measured density (root mean square) in 45 oxide glasses and dense films.", "g_per_cm3": 2.78}, "thermal_conductivity": {"method": "Calculated by the harmonic theory of Allen and Feldman, in r²SCAN+rVV10 without spin, by our plane-wave PAW DFT code. That relaxed the cell's atoms again at its volume, to 0.003 eV/Å, and found its force constants by perturbation theory, at 500 eV and Γ. They were interpolated to 4×4×4 wavevectors, with the long-ranged forces of the Born charges. A mode's diffusivity sums its couplings to the others by the heat flux, and we gave that sum's delta function a Gaussian's standard deviation of 1.4 meV, which is four spacings of the lower half of the modes. The modes have Bose–Einstein statistics, and the structure is frozen at every temperature. Anharmonicity, the long free paths of sound waves, any electrons' heat and a film's interfaces are left out.", "known_error": "It usually reads low, and it failed its check on films. For about 55 bulk oxide glasses at room temperature, it gave a median 0.8 of the measured value, and 0.65 to 1.1 for eight in ten. About a quarter of those were measured as diffusivities, which we multiplied by our own heat capacities. For 19 oxide and nitride films the median was 0.8 too, but that range was 0.5 to 1.6, and it predicted the changes between one laboratory's films no better than assuming none. In–Zn and In–Ga–Zn oxides read 0.45 to 0.75, and no oxide of Hf or Zr could be checked. Other temperatures are nearly unchecked, and the cold values can be much lower still, as Si₃N₄'s was at 100 K.", "at_300_k_w_per_m_k": 1.15, "along_x_y_and_z_at_300_k_w_per_m_k": [1.13, 1.19, 1.11], "by_temperature_w_per_m_k": {"100 K": 0.513, "150 K": 0.76, "200 K": 0.934, "250 K": 1.06, "300 K": 1.15, "400 K": 1.26, "500 K": 1.33, "600 K": 1.37}}, "dielectric_response": {"method": "Perturbation theory in r²SCAN+rVV10 by our DFT code, on a shifted 2×2×2 mesh, with the ions' part from the harmonic modes at Γ. One soft mode can dominate that part in a cell.", "known_error": "These weren't themselves checked against measurements. In 356 oxide cells both constants were a median 2% above those of a method in VASP, whose static constant erred by about 25% against measured oxides. That one was 1.6 to 1.8 times too high for five of nine films with much La or Zr, and only 0.4 to 0.6 of the four highest measured constants, those of Nb₂O₅, SrTa₂O₆, LaLuO₃ and a bismuth borate.", "electronic_dielectric_constant": 2.55, "static_dielectric_constant": 6.77, "mean_born_charges_e": {"Al": 2.77, "Mg": 2.04, "O": -1.71, "Si": 3.13}}, "run_times": ["r²SCAN+rVV10 relaxation, perturbation theory with a field and Allen–Feldman sums in our DFT code (102 atoms): 406 s on 16 vCPUs (AMD EPYC)."]}